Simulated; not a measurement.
{"formula": "Rb3CaCu2F9", "space_group": "C2", "property": "Bader charges", "method": {"name": "r²SCAN+U (U = 3 eV on Cu), with Bader's analysis of the density", "program": "our DFT code", "known_error": "In our tests on over 100 crystals, our DFT code's and VASP's mean charges of an element differed by 0.01 e in the median, and by about 0.3 e at most, in perchlorates, where our DFT code's match a calculation with all the electrons."}, "notes": ["Sites are numbered by element in the order of the structure's list, and are given only where an element's atoms differ by 0.05 e or more.", "A Bader charge is not an oxidation state: in a salt it's usually smaller, and in an alloy it also counts how the atoms share the space.", "Our own script averages the atoms' charges, and gives any maximum of the density on a bond between two like atoms of a non-metal or metalloid to those atoms.", "The remaining notes are on the crystal's structure and ground state.", "In our tests on five chlorides and bromides, the gap in r²SCAN with a U was up to 1.5 eV too narrow. We have tested no fluoride, whose gap may be several eV too narrow.", "r²SCAN+U can choose the wrong magnetic order, or give one to a crystal that really has none.", "With a U, an order of the d orbitals can distort a crystal far more than it really does."], "values": {"mean_charges_e": {"Rb": 0.9, "Ca": 1.66, "Cu": 1.44, "F": -0.8}, "charges_of_unlike_sites_e": {"F1": -0.78, "F2": -0.84, "F3": -0.8, "F4": -0.8, "F5": -0.78}, "mean_basin_volumes_Å3": {"Rb": 23.2, "Ca": 11.2, "Cu": 9.0, "F": 14.2}}, "structure": {"cell": {"a": 10.213, "b": 6.044, "c": 7.341, "beta": 91.92}, "sites": [["Rb", "2a", 0, 0, 0], ["Rb", "4c", 0.1682, 0.5146, 0.6754], ["Ca", "2b", 0, 0.0228, 0.5], ["Cu", "4c", 0.1616, 0.5087, 0.1629], ["F", "2a", 0, 0.4919, 0], ["F", "4c", 0.0804, 0.7668, 0.3278], ["F", "4c", 0.0874, 0.2852, 0.3166], ["F", "4c", 0.1803, 0.0123, 0.6782], ["F", "4c", 0.2387, 0.7194, 0.0084]], "relaxed_in": "r²SCAN+U (U = 3 eV on Cu)", "starting_structure": "a calculated one from the Alexandria database"}, "ground_state": {"method": "r²SCAN+U", "program": "our DFT code", "energy_above_hull_meV_per_atom": 15, "magnetic_order": "antiferromagnetic"}, "notes_on_the_results": {"notes": ["The remaining notes are on the crystal's structure and ground state.", "The crystal's relaxation began in space group P-3m1 with 15 atoms in the primitive cell, and didn't keep that symmetry."]}, "run_times": {"this_property": ["Our DFT code, r²SCAN+U single point with Bader charges (30 atoms, 90 k-points, spin-polarised): 2.8 min on 16 vCPUs (Intel Xeon)."]}}